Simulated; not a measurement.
{"formula": "Rb3ScU2S6", "space_group": "C2/m", "property": "band gap", "method": {"name": "HSE06, without phonons or spin–orbit coupling", "program": "dft", "known_error": "We have no test on such magnets, and in our tests on four magnetic dioxides of actinides HSE06 missed the measured gap by 0.3 eV on average."}, "notes": ["HSE06 with spin–orbit coupling isn't set up here for magnets.", "Spin–orbit coupling, which is left out, splits a partly filled f shell, and may change this gap markedly.", "Coordinates of k are in the reciprocal axes of the conventional cell.", "The remaining notes are on the crystal's structure and ground state.", "A partly filled 5f shell has several states in r²SCAN, and a calculation can end in one that is up to 0.1 eV per atom above the lowest, with another gap and another ranking of the magnetic orders.", "The ground state's moments on uranium are the spins alone, without the orbital moments that spin–orbit coupling brings. The real moments on uranium, and their order, may be quite different, or they may vanish.", "r²SCAN puts the filled 5f levels of uranium too high and the empty ones too low, which can close a gap, and then makes its magnetic order unreliable.", "r²SCAN+rVV10 can give a metal moments that are too large, or that the real one lacks, and can choose the wrong order."], "caution": "The crystal's structure or ground state is in some doubt; see the notes after the results.", "structure": {"cell": {"a": 7.015, "b": 12.134, "c": 7.975, "beta": 107.07}, "sites": [["Rb", "2a", 0, 0, 0], ["Rb", "4g", 0, 0.3311, 0], ["Sc", "2d", 0, 0.5, 0.5], ["U", "4h", 0, 0.1662, 0.5], ["S", "4i", 0.2488, 0, 0.6943], ["S", "8j", 0.2225, 0.3418, 0.6931]], "relaxed_in": "r²SCAN+rVV10", "starting_structure": "a calculated one from the Alexandria database"}, "values": {"band_gap_eV": 0.66, "gap_type": "direct", "valence_top_at": "zone-boundary point k = (0, 1, 0)", "conduction_bottom_at": "zone-boundary point k = (0, 1, 0)", "least_direct_gap_eV": 0.66, "band_gap_with_spin_orbit_eV": null}, "ground_state": {"method": "r²SCAN+rVV10", "program": "dft", "energy_above_hull_meV_per_atom": 10, "band_gap_eV": 0.0, "band_gap_with_spin_orbit_eV": 0.0, "magnetic_order": "ferromagnetic", "kind_of_order_is_decided_in_this_method": false}, "notes_on_the_results": {"notes": ["Both edges belong to the majority spin.", "The structure was relaxed as a metal's, since r²SCAN+rVV10 leaves it no gap.", "The remaining notes are on the crystal's structure and ground state.", "The magnetic order is undecided, since an order that lay near or below parallel spins in rougher runs has no final run on this structure.", "The ground state's bands, in r²SCAN+rVV10, touch or overlap only slightly, and that functional can close a real gap.", "Spin–orbit coupling takes the ground state's density of states at the Fermi level from 0.10 to 0.03 per eV per atom."]}, "run_times": {"this_property": ["HSE06 single point with band energies, 3 runs (12 atoms, 48 k-points, bands at 8 k-points, spin-polarised): 20 to 66 min each on 32 vCPUs (Intel Xeon), summing to 2.3 h.", "PBEsol+U single point, 2 runs (12 atoms, 8 k-points, spin-polarised): 24 s to 6.2 min each on 4 vCPUs (Intel Xeon).", "PBEsol+U search for the lowest filling of the orbitals (12 atoms, 8 k-points, spin-polarised, light settings): 2.9 min on 4 vCPUs (Intel Xeon).", "Together these used 73 vCPU-hours."]}}